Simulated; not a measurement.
{"formula": "Mn2NiAl", "space_group": "I-4m2", "property": "optical response and colour of a metal", "method": {"name": "r²SCAN", "program": "dft", "known_error": "In our tests on 21 metals, its reflectance near 633 nm missed the measured one by 4 percentage points in the median, but by 19 to 28 in copper, TiN and AuAl₂, and in an earlier test by 38 in VN."}, "notes": ["The spectrum is that of independent particles, without local fields or spin–orbit coupling. The free electrons' damping isn't calculated, but taken as 0.1 eV. The transitions between bands are smeared by 0.1 eV, and their lifetimes, which would smooth peaks and dips, are left out.", "A reflectance is a flat surface's at normal incidence, and the colour is that of its mirror reflection in daylight. They and ε are means over polarisations. The film is free-standing and has that mean ε, and the sunlight is AM1.5G. The sphere is far smaller than the wavelength, and a value for a range is a mean over photon energy. The dip is the lowest clear local minimum from 390 to 750 nm, and its place is only rough.", "These are the figures of the magnetic order that is given, and can change much with that order. The plasma energy and colour can be far off if the moments are false.", "The lowest plasmon is taken as the first energy at which ε₁ rises through zero with an ε₂ under 2, or under 5 if that zero is sharp. The strongest peak of energy loss can lie far higher. Over 8 eV ε₁ often grazes zero, so the plasmon can be many eV wide, and another zero could have counted. Its energy hasn't been tested against measurement.", "The remaining notes are on the crystal's structure and ground state.", "r²SCAN can give a metal moments that are too large, or that the real one lacks, and can choose the wrong order.", "r²SCAN's large moments on Mn made several metals' volumes over 5% too large in our tests."], "values": {"unscreened_plasma_energy_of_free_electrons_eV": 2.49, "polarisation_of_plasmon_and_onset": "none, as they are those of the mean ε", "lowest_plasmon_eV": 17.69, "interband_onset_eV": null, "reflectance_percent": {"450 nm": 54, "550 nm": 49, "633 nm": 51, "650 nm": 52}, "permittivity_at_633_nm": {"ε1": 6.3, "ε2": 22}, "dip_in_reflectance": {"wavelength_nm": 530, "reflectance_percent": 49}, "interband_ε2": {"0.5 eV": 36, "0.75 eV": 30, "1 eV": 33, "1.25 eV": 29, "1.5 eV": 25, "2 eV": 22, "3 eV": 18, "5 eV": 8.3}, "colour_CIELAB": {"L*": 76, "a*": 3, "b*": -3, "C*": 4}, "sunlight_absorbed_by_an_opaque_piece_percent": 46, "daylight_through_a_10_nm_film_percent": 22, "width_of_hyperbolic_range_eV": 0.0, "absorption_of_a_small_sphere_in_water_um2_per_um3": {"400 to 700 nm": 11, "700 to 1350 nm": 4.2}, "mean_interband_ε2_from_800_to_2500_nm": 31}, "structure": {"cell": {"a": 3.851, "c": 6.821}, "sites": [["Mn", "2a", 0, 0, 0], ["Mn", "2c", 0, 0.5, 0.25], ["Ni", "2b", 0, 0, 0.5], ["Al", "2d", 0, 0.5, 0.75]], "relaxed_in": "r²SCAN", "starting_structure": "a calculated one from the Alexandria database"}, "ground_state": {"method": "r²SCAN", "program": "dft", "energy_above_hull_meV_per_atom": 31, "magnetic_order": "ferrimagnetic"}, "notes_on_the_results": {"notes": ["The mean ε₁ first rises through zero at 0.38 eV, but with an ε₂ of 50 that is too damped to count as a plasmon. The lowest zero that is sharp, or has little loss, is the plasmon at 17.69 eV.", "The mean ε₂ of the transitions between bands is already over 1 at 0.3 eV, the lowest energy that is looked at, so no onset is given. A clear window, in which it stays under 1 just above the plasmon, is looked for only where the plasmon lies under 5 eV.", "At 633 nm, depending on the polarisation, it reflects 53% across c and 49% along c, a contrast of 3 points by the unrounded values.", "The absorption of a small sphere of it in water has no strong, clear peak between 0.5 and 5 eV, but rises to 61 μm² per μm³ by 5 eV. The sphere's plasmon needs ε₁ near −3.5 and a small ε₂.", "From 2.75 eV to 3.21 eV, ε₁ is negative for one polarisation and positive for another, and that is the widest of several such stretches. But to count as hyperbolic it has to be larger in size than ε₂ in both, and no such range is 0.05 eV wide. Within that stretch it comes nearest at 2.78 eV, where ε is 1.5 + 19i across c and −2.5 + 29i along c.", "The remaining notes are on the crystal's structure and ground state.", "The crystal lies 31 meV per atom above another structure of this formula, one from our own calculations in space group P4/nmm."]}, "run_times": {"this_property": ["r²SCAN single point with independent-particle optics (4 atoms, 4,500 k-points, 2,250-point k-mesh for the optics, 59 bands, k·p interpolation between the k-points, spin-polarised): 1.8 min on 4 vCPUs (AMD EPYC)."]}}